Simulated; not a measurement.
{"formula": "CuInZrSe3", "space_group": "Cmcm", "property": "point defect", "of": {"defect": "N on Se's site", "site": ["Se", "8f", 0, 0.3716, 0.0532]}, "method": {"name": "HSE06 supercell at one k-point, with the atoms held where r²SCAN left them after a search in PBEsol, and corrected for its size", "program": "VASP 6.6.1, with our DFT code for the band gap and the permittivities, and pydefect 0.10.1 for the correction"}, "notes": ["Only the nearest neighbours are listed, so longer bonds may be left out.", "A shallow level's depth isn't the hybrid's own, since the model takes its mass and permittivity from the study in r²SCAN.", "The remaining notes are on the crystal's structure and ground state.", "r²SCAN puts Cu's and Ag's filled d levels too high, so such a compound's gap is typically 0.6 to 1.1 eV too narrow, and can close."], "caution": "Some of these results are doubtful; see the notes after them.", "values": {"host_band_gap_eV": 0.79, "stable_charges": [0, -1], "transition_levels": [{"charges": "0/-1", "above_valence_band_eV": 0.0, "below_conduction_band_eV": 0.79, "kind": "shallow acceptor"}]}, "structure": {"cell": {"a": 3.845, "b": 14.425, "c": 10.137}, "sites": [["Cu", "4c", 0, 0.4647, 0.25], ["In", "4c", 0, 0.749, 0.25], ["Zr", "4a", 0, 0, 0], ["Se", "4c", 0, 0.0691, 0.25], ["Se", "8f", 0, 0.3716, 0.0532]], "relaxed_in": "r²SCAN", "starting_structure": "a calculated one from the Alexandria database"}, "ground_state": {"method": "r²SCAN", "program": "our DFT code", "energy_above_hull_meV_per_atom": 51, "magnetic_order": "none"}, "notes_on_the_results": {"notes": ["Charges from +1 to −1 were calculated, in a supercell of 60 atoms whose images lie 10.1 Å apart. There, at one mean-value k-point, away from Γ, VASP relaxed nine defect structures with PBEsol, and then, with r²SCAN, the best at each charge that the defect held. A relaxation stops, often at its first step in the second functional, once it is predicted to gain under 4 meV more in the first or 8 meV in the second, and that gain is counted. One that runs out of steps may have up to 50 meV left. The size correction (after Kumagai and Oba) uses a static permittivity of 40 to 75 by axis, from our DFT code's perturbation theory with r²SCAN. That functional gives this crystal a direct gap of only 0.44 eV, so the permittivity is a rough one, from a coarse k-mesh that avoids the points of high symmetry. Of two sites it is on the one that is lowest at a charge of −1, by 0.37 eV in PBEsol. Its other charges were started only there, and on another site its levels may differ.", "VASP then ran HSE06 on two of the defect's structures and on the perfect cell, with the atoms held. Those are the states that were stable in r²SCAN or might become so, and the hybrid hasn't tested any other charge. The valence-band top is the perfect cell's highest level, moved by r²SCAN's step from its k-point to the true top, and the gap of 0.8 eV is HSE06's by our DFT code.", "As the Fermi level rises through the gap, the defect's charge goes from 0 to −1. (0/−1) is shallow: no deeper state of its hole was found, and a hydrogen-like model with a calculated band mass of 0.28 free-electron masses binds it by under 0.01 eV. No positive state was found to be stable in the gap.", "Counting from the valence-band top, the study from r²SCAN's energies, in the same gap, has (0/−1) shallow, under 0.01 eV from the valence-band top by a hydrogen-like model.", "At a charge of −1, it has 2 Zr at 1.98 Å and 1 Cu at 2.01 Å, where Se had 1 Cu at 2.40 Å and 2 Zr at 2.72 Å, and lies 0.8 Å off the site.", "In HSE06 some of the charge is in a band at a charge of 0, so that state is left out.", "These further numbers aren't settled. A state at a charge of 0 isn't counted, since some of the charge is in a band. If it is counted, then by HSE06's own states, at 0 and −1, (0/−1) lies 0.12 eV inside the valence band. The energy of so spread a hole depends on the cell. At its one k-point, the perfect crystal's highest filled level lies 0.22 eV below the valence-band top, and the hole gains up to 0.09 eV by exchange with itself."], "on_the_method": {"known_error": "Only two deep acceptors' levels were checked, which were 0.06 and 0.13 eV deeper than measured."}}, "run_times": {"this_property": ["Our DFT code, r²SCAN single point, 2 runs (12 atoms): 12 s (48 k-points) and 21 s (144 k-points) on 4 vCPUs (AMD EPYC).", "Our DFT code, HSE06 single point with band energies (12 atoms, 81 k-points, bands at 4 k-points): 4.2 min on 16 vCPUs (AMD EPYC).", "Our DFT code, HSE06 single point (12 atoms, 81 k-points): 1.8 min on 16 vCPUs (AMD EPYC).", "Our DFT code, r²SCAN single point with band energies (12 atoms, 80 k-points, bands at 4 k-points): 17 s on 4 vCPUs (AMD EPYC).", "Our DFT code, r²SCAN DFPT permittivity and Born charges with their ground state (12 atoms, 48 k-points): 4.4 min on 16 vCPUs (AMD EPYC).", "Our DFT code, r²SCAN DFPT Γ-point phonons with their ground state (12 atoms, 48 k-points): 22 min on 16 vCPUs (AMD EPYC).", "pydefect, finite-size charge corrections, 9 runs: 2 to 3 s each on 4 vCPUs (AMD EPYC), summing to 25 s.", "Its runs, timed or not, include those on the perfect crystal, and the semilocal search for the defect's structures."]}}